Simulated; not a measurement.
{"formula": "PaCmO4", "space_group": "R-3m", "property": "relaxed structure and formation energy", "method": {"name": "r²SCAN", "program": "dft", "known_error": "On compounds of Pa to Cm in our tests, with or without rVV10, it missed over 50 measured formation enthalpies by 0.07 to 0.08 eV per atom and 147 volumes by 2.2% on average."}, "notes": ["DFT took every step of the relaxation. No distortion of lower symmetry was looked for, except any that an order of spins or orbitals brings, so the crystal may be unstable against one.", "The values with spin–orbit coupling rest on a further run, with no atom moved and the spins started along c. All the others leave it out. With Pa to Cm we haven't tested the coupling's effect on the formation energy against measurement, and it can differ much between functionals and between programs.", "The hull is built from a list of measured and predicted phases of these elements, in the same method. Most of those were relaxed by a learned potential and then loosely by DFT, which in a few left the potential's cell as it was.", "In our tests the cohesive energies of Th to Cm missed by up to 1 eV per atom.", "The density takes Cm's mass number as 247.", "A label such as O1 counts that element's sites, in the structure's order.", "Nearly all the compounds of Cm from which the hull is built are copies of like elements' compounds, so a missing competing phase is likelier than usual.", "Few compounds of Pa have been made, so a missing competing phase is likelier than usual.", "Its gap is called direct or indirect in the zone of the magnetic cell, which is 4 times as large as the crystal's primitive cell and folds its bands.", "The gap in r²SCAN is typically 20 to 30% too narrow, by our tests.", "With spin–orbit coupling a gap in r²SCAN is usually too narrow, so it needn't be nearer the real one than the gap without.", "r²SCAN can choose the wrong magnetic order, or give one to a crystal that really has none."], "structure": {"cell": {"a": 3.895, "c": 18.668}, "sites": [["Pa", "3a", 0, 0, 0], ["Cm", "3b", 0, 0, 0.5], ["O", "6c", 0, 0, 0.1166], ["O", "6c", 0, 0, 0.3672]], "relaxed_in": "r²SCAN", "before_relaxation": {"source": "a guess, made by putting other elements into another crystal's structure, with its cell estimated from like compounds, by learned potentials and a fit to DFT's volumes", "space_group": "R-3m", "cell": {"a": 3.908, "c": 18.712}, "sites": [["Pa", "3a", 0, 0, 0], ["Cm", "3b", 0, 0, 0.5], ["O", "6c", 0, 0, 0.1162], ["O", "6c", 0, 0, 0.3668]]}}, "values": {"formation_energy_eV_per_atom": -3.881, "energy_above_hull_meV_per_atom": 0, "cohesive_energy_eV_per_atom": 7.47, "band_gap_eV": 2.3, "gap_is_direct": false, "least_direct_gap_eV": 2.31, "density_g_per_cm3": 11.01, "volume_Å3_per_atom": 13.63, "magnetic_order": "antiferromagnetic", "kind_of_order_is_decided_in_this_method": true, "net_moment_μB_per_formula_unit": 0.0, "formation_energy_with_spin_orbit_eV_per_atom": -3.882, "band_gap_with_spin_orbit_eV": 1.84, "dimensions_of_bonding": 3, "is_polar": false, "nearest_neighbours_Å": {"Pa–O": 2.18, "Cm–O": 2.43}, "neighbours": {"Pa": "8 O (2 at 2.18 and 6 at 2.34 Å) [PaO₈ cube]", "Cm": "8 O (6 at 2.43 and 2 at 2.48 Å) [CmO₈ cube]", "O1": "1 Pa at 2.18 Å and 3 Cm at 2.43 Å", "O2": "3 Pa at 2.34 Å and 1 Cm at 2.48 Å"}, "shortest_distances_of_other_pairs_Å": {"Pa–Cm": 3.84, "Pa–Pa": 3.9, "Cm–Cm": 3.9}, "lowest_mixture_of_other_formulas": [{"formula": "Pa2Cm3O10", "space_group": "C2/m", "share_of_atoms": 0.625, "formation_energy_eV_per_atom": -3.72, "structure_is_by_analogy": true}, {"formula": "Pa2CmO6", "space_group": "P-3m1", "share_of_atoms": 0.375, "formation_energy_eV_per_atom": -3.868, "structure_is_by_analogy": true}], "energy_above_that_mixture_meV_per_atom": -106}, "notes_on_the_results": {"notes": ["Through its 8 O, Pa shares edges with 6 Pa and 6 Cm. Through its 8 O, Cm shares edges with 6 Pa and 6 Cm.", "The formation energy is relative to tetragonal Pa, antiferromagnetic distorted double hcp Cm and O₂ molecules.", "Another structure of this formula, one built by analogy with a form of PaPuO₄, in space group I4_1/amd, lies 16 meV per atom above the crystal.", "The relaxed crystal is itself among the listed phases, one built by analogy with a form of NdPaO₄.", "Protactinium and curium have no stable isotopes, so this crystal is radioactive."]}, "run_times": {"relaxation_and_ground_state": ["r²SCAN single point, 11 runs (spin-polarised): from 6 s (6 atoms, 108 k-points) to 35 s (12 atoms, 54 k-points, light settings) on 4 vCPUs, summing to 3.0 min.", "r²SCAN single point, 2 runs (spin-polarised): 28 s (12 atoms, 256 k-points) and 64 s (24 atoms, 128 k-points) on 16 vCPUs (Intel Xeon).", "r²SCAN relaxation (6 atoms, 108 k-points, spin-polarised, 6 steps): 48 s on 4 vCPUs (Intel Xeon).", "r²SCAN relaxation, 2 runs (spin-polarised, 5 steps): 73 s (12 atoms, 256 k-points) and 84 s (24 atoms, 128 k-points) on 16 vCPUs.", "r²SCAN single point with band energies, 3 runs (24 atoms, spin-polarised): from 13 s (24 k-points, bands at 10 k-points) to 72 s (128 k-points, bands at 76 k-points) on 16 vCPUs, summing to 2.4 min.", "r²SCAN+SOC single point with band energies, 2 runs (24 atoms, 24 k-points): 2.8 min (bands at 10 k-points) and 34 min (with a search for the band edges over many further k-points) on 16 vCPUs (Intel Xeon).", "Together these used 12 vCPU-hours."]}}